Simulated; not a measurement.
{"formula": "PdAu2Zn", "space_group": "I4/mmm", "property": "Bader charges", "method": {"name": "r²SCAN, with Bader's analysis of the density", "program": "our DFT code", "known_error": "In our tests on over 100 crystals, our DFT code's and VASP's mean charges of an element differed by 0.01 e in the median, and by about 0.3 e at most, in perchlorates, where our DFT code's match a calculation with all the electrons."}, "notes": ["Sites are numbered by element in the order of the structure's list, and are given only where an element's atoms differ by 0.05 e or more.", "A Bader charge is not an oxidation state: in a salt it's usually smaller, and in an alloy it also counts how the atoms share the space.", "Our own script averages the atoms' charges, and gives any maximum of the density on a bond between two like atoms of a non-metal or metalloid to those atoms.", "Electrons between the atoms, as in an electride, count as an atom's unless the density has a maximum there.", "The values leave out spin–orbit coupling."], "structure": {"cell": {"a": 4.016, "c": 15.811}, "sites": [["Pd", "4c", 0, 0.5, 0], ["Au", "4d", 0, 0.5, 0.25], ["Au", "4e", 0, 0, 0.121], ["Zn", "4e", 0, 0, 0.3862]], "relaxed_in": "r²SCAN", "starting_structure": "a calculated one, made by putting other elements into a structure from the Materials Project or the Crystallography Open Database and relaxing it with the learned potential PET-OMat"}, "values": {"mean_charges_e": {"Pd": -0.18, "Au": -0.24, "Zn": 0.66}, "charges_of_unlike_sites_e": {"Au1": -0.2, "Au2": -0.29}, "mean_basin_volumes_Å3": {"Pd": 15.7, "Au": 18.3, "Zn": 11.4}}, "ground_state": {"method": "r²SCAN", "program": "our DFT code", "energy_above_hull_meV_per_atom": 52, "magnetic_order": "none"}, "notes_on_the_results": {"notes": ["The remaining notes are on the crystal's structure and ground state.", "The crystal lies 52 meV per atom above another structure of this formula, one from Alexandria in space group P4/mmm."]}, "run_times": {"this_property": ["Our DFT code, r²SCAN single point with Bader charges (8 atoms, 800 k-points): 22 s on 4 vCPUs (AMD EPYC)."]}}